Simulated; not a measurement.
{"formula": "Zr2TiIr3", "space_group": "Imma", "property": "Bader charges", "method": {"name": "r²SCAN, with Bader's analysis of the density", "program": "our DFT code", "known_error": "In our tests on over 100 crystals, our DFT code's and VASP's mean charges of an element differed by 0.01 e in the median, and by about 0.3 e at most, in perchlorates, where our DFT code's match a calculation with all the electrons."}, "notes": ["Sites are numbered by element in the order of the structure's list, and are given only where an element's atoms differ by 0.05 e or more.", "A Bader charge is not an oxidation state: in a salt it's usually smaller, and in an alloy it also counts how the atoms share the space.", "Our own script averages the atoms' charges, and gives any maximum of the density on a bond between two like atoms of a non-metal or metalloid to those atoms.", "Electrons between the atoms, as in an electride, count as an atom's unless the density has a maximum there.", "The values leave out spin–orbit coupling."], "caution": "The crystal's structure or ground state is in some doubt; see the notes after the results.", "structure": {"cell": {"a": 4.344, "b": 7.167, "c": 12.818}, "sites": [["Zr", "4e", 0, 0.25, 0.1783], ["Zr", "4e", 0, 0.25, 0.4845], ["Ti", "4e", 0, 0.25, 0.8376], ["Ir", "4a", 0, 0, 0], ["Ir", "8h", 0, 0.0389, 0.6683]], "relaxed_in": "r²SCAN", "starting_structure": "a calculated one from the Alexandria database"}, "values": {"mean_charges_e": {"Zr": 1.59, "Ti": 1.59, "Ir": -1.59}, "charges_of_unlike_sites_e": {"Zr1": 1.46, "Zr2": 1.71}, "mean_basin_volumes_Å3": {"Zr": 12.7, "Ti": 8.8, "Ir": 21.9}}, "ground_state": {"method": "r²SCAN", "program": "our DFT code", "energy_above_hull_meV_per_atom": 75, "magnetic_order": "antiferromagnetic"}, "notes_on_the_results": {"notes": ["The remaining notes are on the crystal's structure and ground state.", "The crystal lies 75 meV per atom above another structure of this formula, one built by analogy with a form of HfZr₂Ir₃, in space group Immm.", "DFT often gives a metal weak moments that the real one lacks, so this one's may not be real."]}, "run_times": {"this_property": ["Our DFT code, r²SCAN single point with Bader charges (24 atoms, 240 k-points, spin-polarised): 2.8 min on 16 vCPUs (Intel Xeon)."]}}